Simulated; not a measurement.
{"formula": "CuMn4AlSe8", "space_group": "F-43m", "property": "phonon spectrum", "method": {"name": "harmonic phonons by finite displacements in r²SCAN", "program": "The DFT code for the forces and phonopy 4.13 for the interpolation, with our own scripts for the force constants and sums", "known_error": "In our tests on crystals that r²SCAN makes magnetic metals, the highest optical frequency at Γ, without any longitudinal shift, was typically 4% from the measured one and at worst 19% (12 crystals), but it gave a stable ferromagnet (hcp Co) a large imaginary mode in two programs."}, "notes": ["The force constants are from frozen waves at 3 distinct wavevectors, on a superlattice that is at least 14 Å across.", "The electrons are smeared by 0.15 eV, which weakens any anomaly that comes from the Fermi surface.", "The sums over the modes are given whether or not the crystal survives to each temperature, and leave out anharmonicity, thermal expansion, the electrons' part and the spins' part.", "The k-points can move a metal's low modes far: in our tests a denser mesh raised one by half in one metal, and made a large imaginary one real in another.", "An instability that the Fermi surface causes between the calculated wavevectors could be missed, as could a weak one to a uniform strain.", "The Debye temperature is that of a Debye spectrum with the same mean frequency, and can lie far from the usual one, which rests on the sound waves.", "The dispersion's lines are in the reciprocal axes of the conventional cell, and run from Γ up to the wave that doubles the primitive cell. A point with * is interpolated, which is least sure for the lowest branches, and can make a real mode imaginary.", "The remaining notes are on the crystal's structure and ground state.", "Without a U, r²SCAN can turn an insulating sulfide or selenide with moments into a metal, as r²SCAN did GaV₄S₈ in our tests, though most such metals had no gap in HSE06 either.", "r²SCAN can give a metal moments that are too large, or that the real one lacks, and can choose the wrong order."], "caution": "The crystal's structure or ground state is in some doubt; see the notes after the results.", "structure": {"cell": {"a": 10.606}, "sites": [["Cu", "4a", 0, 0, 0], ["Mn", "16e", 0.6289, 0.6289, 0.6289], ["Al", "4c", 0.25, 0.25, 0.25], ["Se", "16e", 0.3814, 0.3814, 0.3814], ["Se", "16e", 0.8701, 0.8701, 0.8701]], "relaxed_in": "r²SCAN", "starting_structure": "a calculated one, made by putting other elements into a structure from the Materials Project or the Crystallography Open Database and relaxing it with the learned potential PET-OMat"}, "values": {"has_imaginary_modes": false, "highest_frequency_cm-1": 319, "optical_frequencies_at_gamma_cm-1": [75, 75, 75, 77, 77, 77, 93, 93, 93, 100, 100, 101, 101, 101, 115, 115, 147, 147, 147, 182, 182, 182, 186, 189, 189, 189, 195, 195, 210, 210, 210, 216, 240, 240, 240, 253, 319, 319, 319], "frequencies_at_zone_boundary_cm-1": {"L": [44, 44, 57, 57, 69, 80, 80, 92, 96, 96, 103, 110, 111, 111, 114, 120, 120, 128, 128, 129, 132, 132, 154, 166, 166, 177, 185, 192, 192, 192, 198, 198, 209, 209, 225, 225, 230, 237, 243, 317, 317, 319], "X": [61, 61, 66, 66, 84, 90, 91, 91, 91, 96, 96, 100, 106, 109, 110, 111, 111, 111, 113, 128, 140, 140, 159, 165, 165, 172, 187, 189, 189, 196, 196, 211, 211, 214, 218, 224, 224, 231, 236, 314, 314, 318]}, "dispersion_cm-1": {"(ζ, 0, 0)": {"ζ = 0": [0, 0, 0, 75, 75, 75, 77, 77, 77, 93, 93, 93, 100, 100, 101, 101, 101, 115, 115, 147, 147, 147, 182, 182, 182, 186, 189, 189, 189, 195, 195, 210, 210, 210, 216, 240, 240, 240, 253, 319, 319, 319], "ζ = 1/2*": [38, 38, 57, 71, 71, 79, 79, 80, 81, 93, 96, 96, 100, 103, 113, 114, 119, 119, 125, 137, 137, 139, 169, 171, 171, 181, 188, 191, 192, 195, 195, 198, 210, 210, 226, 233, 233, 236, 245, 317, 317, 319], "ζ = 1": [61, 61, 66, 66, 84, 90, 91, 91, 91, 96, 96, 100, 106, 109, 110, 111, 111, 111, 113, 128, 140, 140, 159, 165, 165, 172, 187, 189, 189, 196, 196, 211, 211, 214, 218, 224, 224, 231, 236, 314, 314, 318]}, "(ζ, ζ, 0)": {"ζ = 0": [0, 0, 0, 75, 75, 75, 77, 77, 77, 93, 93, 93, 100, 100, 101, 101, 101, 115, 115, 147, 147, 147, 182, 182, 182, 186, 189, 189, 189, 195, 195, 210, 210, 210, 216, 240, 240, 240, 253, 319, 319, 319], "ζ = 1/2*": [37, 53, 65, 70, 71, 78, 84, 84, 87, 88, 94, 108, 111, 112, 115, 119, 120, 125, 128, 129, 133, 136, 155, 167, 168, 175, 185, 189, 192, 195, 198, 199, 209, 211, 225, 228, 230, 237, 240, 316, 316, 319], "ζ = 1": [61, 61, 66, 66, 84, 90, 91, 91, 91, 96, 96, 100, 106, 109, 110, 111, 111, 111, 113, 128, 140, 140, 159, 165, 165, 172, 187, 189, 189, 196, 196, 211, 211, 214, 218, 224, 224, 231, 236, 314, 314, 318]}, "(ζ, ζ, ζ)": {"ζ = 0": [0, 0, 0, 75, 75, 75, 77, 77, 77, 93, 93, 93, 100, 100, 101, 101, 101, 115, 115, 147, 147, 147, 182, 182, 182, 186, 189, 189, 189, 195, 195, 210, 210, 210, 216, 240, 240, 240, 253, 319, 319, 319], "ζ = 1/4*": [26, 26, 60, 68, 68, 71, 79, 79, 82, 91, 91, 107, 107, 108, 108, 112, 112, 121, 121, 140, 140, 140, 169, 173, 173, 184, 187, 193, 193, 194, 195, 195, 209, 209, 228, 233, 233, 239, 247, 318, 318, 319], "ζ = 1/2": [44, 44, 57, 57, 69, 80, 80, 92, 96, 96, 103, 110, 111, 111, 114, 120, 120, 128, 128, 129, 132, 132, 154, 166, 166, 177, 185, 192, 192, 192, 198, 198, 209, 209, 225, 225, 230, 237, 243, 317, 317, 319]}}, "density_of_states": {"bin_width_cm-1": 20, "percent_of_modes": [0, 1, 3, 10, 11, 15, 11, 3, 7, 14, 6, 11, 1, 0, 0, 7]}, "mean_frequency_cm-1": 155, "mean_frequency_by_element_cm-1": {"Cu": 129, "Mn": 170, "Al": 281, "Se": 134}, "debye_temperature_of_the_mean_frequency_K": 297, "widest_gap_cm-1": 61, "branch_groups": [{"branches": 39, "range_cm-1": [0, 253], "kinetic_energy_percent": {"Se": 60, "Mn": 31}}, {"branches": 3, "range_cm-1": [314, 319], "kinetic_energy_percent": {"Al": 82, "Se": 17}}], "zero_point_energy_meV_per_atom": 28.8, "vibrational_free_energy_meV_per_atom": {"50 K": 28, "100 K": 24, "200 K": 3, "298 K": -29, "600 K": -171, "1000 K": -418}, "vibrational_entropy_J_per_K_mol_atoms": {"50 K": 4.2, "100 K": 12.9, "200 K": 26.6, "298 K": 35.8, "600 K": 52.7, "1000 K": 65.4}, "isochoric_heat_capacity_J_per_K_mol_atoms": {"50 K": 8.3, "100 K": 16.7, "200 K": 22.2, "298 K": 23.6, "600 K": 24.6, "1000 K": 24.8}, "isochoric_specific_heat_at_298_K_J_per_g_K": 0.351, "mean_on_site_force_constant_N_per_m": {"Cu": 71, "Mn": 106, "Al": 136, "Se": 100}, "rms_displacement_along_one_axis_at_298_K_Å": {"Cu": 0.116, "Mn": 0.103, "Al": 0.097, "Se": 0.102}, "rms_displacement_along_one_axis_at_0_K_Å": {"Cu": 0.05, "Mn": 0.047, "Al": 0.053, "Se": 0.044}}, "ground_state": {"method": "r²SCAN", "program": "dft", "energy_above_hull_meV_per_atom": 24, "magnetic_order": "ferromagnetic"}, "notes_on_the_results": {"notes": ["The zone's boundary is listed only where a wave doubles the cell. The softest mode there has 65% of its kinetic energy on Se and 26% on Mn, and moves the atoms mostly across the wavevector.", "The forces are those of its calculated ferromagnetic order at 0 K.", "The remaining notes are on the crystal's structure and ground state.", "The Mn ions lie on a symmetry axis and, by a rough count from the net moment, may have their d level partly filled, and no run started from a Jahn–Teller distortion that alternates from ion to ion. So r²SCAN could have missed a gap that needs such a distortion, or an order of the orbitals or charges."]}, "run_times": {"this_property": ["r²SCAN single point, 25 runs (spin-polarised): from 55 s (14 atoms, 8×8×8 k-mesh) to 12 min (28 atoms, 256 k-points) on 16 vCPUs (Intel Xeon), summing to 3.2 h.", "phonopy, phonon spectrum and thermal properties from given force constants (14 atoms): 3 s on 4 vCPUs (AMD EPYC).", "phonopy, phonon density of states from given force constants (14 atoms): 2 s on 4 vCPUs (AMD EPYC).", "phonopy, phonon dispersion from given force constants (14 atoms): 2 s on 4 vCPUs (AMD EPYC).", "Together these used 51 vCPU-hours."]}}